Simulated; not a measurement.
{"material": "P6₃/mmc V₂AlC(0001) on Fd-3m YPt₂(111)", "family": "joints between two conductors", "design": {"substrate": "YPt2", "film": "V2AlC", "fit": 1}, "method": "One abrupt interface between two stoichiometric slabs in vacuum, at 0 K, with the film strained to the substrate. Indices are on the axes of each space group's standard setting. Each crystal was relaxed beforehand in r²SCAN+rVV10 in VASP. The learned potential PET-MAD ranked its faces and endings, and with D3 chose the arrangement, and but for magnetic metals and some other magnets set the film's thinning and inner displacements and each slab's far face, which DFT holds as they are. r²SCAN+rVV10 in our DFT code (PAW, 480 eV, dipole correction) relaxed up to 6 Å on each side of the interface, and the same atoms of each slab alone, for up to three pairs of endings. The values are those of the pair with the highest work of separation less the cost of its two cuts, which is the potential's less what the bare slabs gain in DFT.", "check_against_measurements": {"summary": "The works were compared with published values for 30 pairs. The 6 pairs of solid elements, whose values rest on estimated surface energies, were 0.27 J/m² off (root mean square), but the 24 of a metal on a carbide, nitride or boride, mostly measured as liquid drops and then raised by 28% (the median by which the solid metals' calculated surface energies exceed their liquids' measured surface tensions), were 1.3 J/m² too high on average, and their differences hardly beat predicting none (1.15 against 1.26 J/m²). The work functions of 41 faces, nearly all of elements, were 0.31 eV off, and 0.11 eV too low on average. Works between other compounds, and the distance, are unchecked. About a fifth of the library was added after this comparison: most of its magnets, ordered alloys and semimetals, every crystal of over 24 atoms, and those with Pr, Nd or a noble gas.", "properties": {"work of separation": {"bar": "missed, with an error in a change of 1.18 J/m², against a bar of 0.45 and 1.44 for predicting no change", "least_change_taken_as_resolved": "1.45 J/m²"}, "contact potential": {"bar": "missed, with an error in a change of 0.41 eV, against a bar of 0.30 and 0.82 for predicting no change", "least_change_taken_as_resolved": "0.45 eV"}}}, "warnings": ["Nothing tests how far the two crystals would react in time, or whether this interface could be grown. Other faces, endings or oxygen contents can give very different values."], "substrate": {"formula": "YPt2", "space_group": "Fd-3m", "lattice_lengths_A": [7.633, 7.633, 7.633], "face": "(111)", "cells_in_the_ending": 1, "outer_planes_before_relaxing": "Pt₃, Y at 1.7 Å, Pt at 2.2 Å, Y at 2.8 Å", "on_the_relaxed_bare_face": "each element's outermost atom lies at a depth of 0.0 Å for Pt and 1.2 Å for Y", "bare_work_function_eV": 4.93}, "film": {"formula": "V2AlC", "space_group": "P6_3/mmc", "lattice_lengths_A": [2.88, 2.88, 13.097], "face": "(0001)", "cells_in_the_ending": 1, "outer_planes_before_relaxing": "V, C at 1.1 Å, V at 2.3 Å", "on_the_relaxed_bare_face": "each element's outermost atom lies at a depth of 0.0 Å for V, 1.0 Å for C and 4.2 Å for Al", "note": "The lattice lengths are the unstrained crystal's, and the bare levels the strained film's.", "bare_work_function_eV": 4.77}, "fit": "13 cells of V₂AlC(0001) on 4 of YPt₂(111), with [52-70] along [10-1], in 100.9 Å² and 176 atoms; the film is strained by +4.0% and +4.0% in the plane and −2.5% along its normal", "values": {"work_of_separation_J_per_m2": 4.34, "shortest_distance_across_A": 2.44, "contact_potential_eV": -0.16}, "standard_errors": {}, "definitions": {"work_of_separation_J_per_m2": "The energy to part the interface into two relaxed slabs, with the film still strained.", "shortest_distance_across_A": "The shortest distance between an atom of the substrate and one of the film.", "contact_potential_eV": "The film's work function less the substrate's, on the bare faces that join."}, "search": ["the learned potential PET-MAD, with D3's dispersion, relaxed 96 placings of 6 pairs of endings, and has a work of separation of 4.94 J/m² for this one", "YPt₂ ends, before relaxing and in one cell of its face, in Pt₃, Y at 1.7 Å, Pt at 2.2 Å, Y at 2.8 Å", "V₂AlC ends, before relaxing and in one cell of its face, in V, C at 1.1 Å, V at 2.3 Å"], "other_endings": ["in the same DFT with V₂AlC ending in Al, V at 2.1 Å, which ranks 0.37 J/m² behind: contact potential −0.74 eV and work of separation 3.93 J/m², with a bare work function of 4.19 eV for V₂AlC and Al–Pt nearest across (its joined cell's furthest atom, of Pt, moved 0.36 Å)", "in the same DFT with YPt₂ ending in Y, Pt at 0.6 Å, Y at 1.1 Å, Pt₃ at 2.8 Å, which ranks 0.90 J/m² behind: contact potential +0.98 eV and work of separation 3.43 J/m², with a bare work function of 3.79 eV for YPt₂ and V–Pt nearest across (its joined cell's furthest atom, of Y, moved 0.45 Å)"], "bonding": "shortest distance across 2.44 Å (V–Pt, the film's atom first); contacts within 1.17 times their covalent radii and 0.7 Å of both atoms' shortest: V–Pt 29.7 per nm² at 2.44–3.11 Å, V–Y 1.0 per nm² at 3.55 Å", "structure": {"cell_A": [[10.794, 0.0, 0.0], [-5.397, 9.348, 0.0], [0.0, 0.0, 38.4]], "symbols": "Y Pt Y Pt Pt Pt Y Pt Y Pt Pt Pt Y Pt Y Pt Pt Pt Y Pt Y Pt Pt Pt Y Pt Y Pt Pt Pt Y Pt Y Pt Pt Pt Y Pt Y Pt Pt Pt Y Pt Y Pt Pt Pt Y Pt Y Pt Pt Pt Y Pt Y Pt Pt Pt Y Pt Y Pt Pt Pt Y Pt Y Pt Pt Pt Al V C V Al V C V Al V C V Al V C V Al V C V Al V C V Al V C V Al V C V Al V C V Al V C V Al V C V Al V C V Al V C V Al V C V Al V C V Al V C V Al V C V Al V C V Al V C V Al V C V Al V C V Al V C V Al V C V Al V C V Al V C V Al V C V", "substrate_atoms": 72, "positions_from_the_learned_potential_A": [[0.01, 0.0, 7.07], [-0.01, 3.11, 7.42], [2.7, 1.56, 8.2], [-1.35, 3.89, 9.7], [1.34, 3.9, 9.7], [0.0, 1.56, 9.7], [2.7, 1.56, 11.43], [0.0, 0.0, 11.9], [0.0, 3.12, 12.45], [4.08, 0.84, 14.1], [1.38, 0.72, 14.11], [2.62, 3.13, 14.12], [0.02, 3.06, 15.72], [2.7, 1.55, 16.31], [-5.39, 9.34, 17.22], [1.26, 2.19, 18.55], [3.97, 2.49, 18.54], [-2.52, 9.34, 18.55], [-2.69, 4.67, 7.07], [-2.71, 7.78, 7.42], [0.0, 6.23, 8.2], [-4.05, 8.56, 9.7], [-1.36, 8.57, 9.7], [-2.69, 6.24, 9.7], [0.0, 6.23, 11.43], [-2.7, 4.67, 11.9], [-2.7, 7.79, 12.45], [1.3, 5.48, 13.98], [-1.4, 5.54, 14.11], [0.01, 7.85, 14.16], [-2.66, 7.84, 15.72], [0.14, 6.15, 16.24], [-2.69, 4.67, 17.02], [-1.23, 6.93, 18.39], [1.45, 6.84, 18.54], [-0.05, 4.5, 18.41], [5.4, 0.0, 7.07], [5.39, 3.11, 7.42], [8.1, 1.56, 8.2], [4.05, 3.89, 9.7], [6.74, 3.9, 9.7], [5.4, 1.56, 9.7], [8.1, 1.56, 11.43], [5.4, 0.0, 11.9], [5.4, 3.12, 12.45], [9.48, 0.73, 14.15], [6.78, 0.82, 13.99], [8.19, 3.12, 14.12], [5.35, 3.12, 15.72], [7.95, 1.48, 16.24], [0.0, 9.34, 17.21], [6.64, 2.47, 18.4], [9.33, 2.28, 18.38], [7.91, 0.0, 18.54], [2.7, 4.67, 7.07], [2.69, 7.78, 7.42], [5.4, 6.23, 8.2], [1.35, 8.56, 9.7], [4.04, 8.57, 9.7], [2.7, 6.24, 9.7], [5.4, 6.23, 11.43], [2.7, 4.67, 11.9], [2.7, 7.79, 12.45], [6.7, 5.38, 14.11], [3.99, 5.44, 14.16], [5.41, 7.75, 13.99], [2.71, 7.79, 15.77], [5.41, 6.4, 16.24], [2.71, 4.67, 17.21], [4.15, 7.17, 18.54], [-3.87, 7.04, 18.41], [5.42, 4.81, 18.38], [-3.11, 6.37, 31.33], [6.02, 6.84, 29.17], [-3.53, 8.04, 28.09], [-3.11, 6.36, 27.01], [6.02, 6.84, 24.89], [-3.13, 6.34, 22.72], [-3.59, 8.03, 21.7], [5.94, 6.81, 20.64], [4.78, 5.65, 31.33], [3.12, 6.12, 29.17], [4.36, 7.32, 28.09], [4.77, 5.64, 27.01], [3.12, 6.12, 24.89], [4.78, 5.6, 22.73], [4.33, 7.3, 21.73], [3.08, 6.13, 20.63], [6.85, 3.49, 31.33], [5.19, 3.96, 29.17], [6.43, 5.16, 28.09], [6.85, 3.48, 27.01], [5.19, 3.96, 24.89], [6.88, 3.48, 22.72], [6.44, 5.13, 21.62], [5.17, 3.84, 20.63], [1.87, 4.93, 31.33], [0.21, 5.4, 29.17], [1.45, 6.6, 28.09], [1.87, 4.92, 27.01], [0.21, 5.4, 24.89], [1.88, 4.94, 22.75], [1.45, 6.64, 21.73], [0.22, 5.5, 20.63], [3.95, 2.77, 31.33], [2.29, 3.24, 29.17], [3.53, 4.44, 28.09], [3.94, 2.76, 27.01], [2.29, 3.24, 24.89], [3.96, 2.76, 22.76], [3.54, 4.44, 21.66], [2.3, 3.24, 20.64], [6.02, 0.62, 31.33], [4.36, 1.09, 29.17], [5.6, 2.29, 28.09], [6.02, 0.61, 27.01], [4.36, 1.09, 24.89], [6.02, 0.59, 22.75], [5.64, 2.23, 21.69], [4.35, 1.08, 20.64], [-1.04, 4.21, 31.33], [-2.7, 4.68, 29.17], [-1.45, 5.88, 28.09], [-1.04, 4.2, 27.01], [-2.7, 4.68, 24.89], [-1.04, 4.22, 22.72], [-1.48, 5.9, 21.63], [-2.7, 4.69, 20.55], [1.04, 2.05, 31.33], [-0.62, 2.53, 29.17], [0.62, 3.72, 28.09], [1.04, 2.04, 27.01], [-0.62, 2.53, 24.89], [1.04, 2.06, 22.76], [0.65, 3.78, 21.7], [-0.51, 2.57, 20.63], [-2.28, 9.24, 31.33], [1.46, 0.37, 29.17], [2.7, 1.57, 28.09], [-2.28, 9.24, 27.01], [1.46, 0.37, 24.89], [-2.29, 9.23, 22.76], [2.7, 1.57, 21.69], [1.46, 0.39, 20.64], [-0.2, 7.09, 31.33], [-1.87, 7.56, 29.17], [-0.62, 8.76, 28.09], [-0.21, 7.08, 27.01], [-1.87, 7.56, 24.89], [-0.24, 7.09, 22.73], [-0.63, 8.75, 21.66], [-1.96, 7.63, 20.63], [8.93, 1.33, 31.33], [7.27, 1.81, 29.17], [8.51, 3.01, 28.09], [8.93, 1.33, 27.01], [7.27, 1.81, 24.89], [8.96, 1.35, 22.73], [8.54, 3.03, 21.62], [7.34, 1.75, 20.63], [5.61, 8.53, 31.33], [3.95, 9.0, 29.17], [-0.21, 0.85, 28.09], [5.6, 8.52, 27.01], [3.95, 9.0, 24.89], [5.59, 8.53, 22.75], [-0.21, 0.86, 21.66], [3.95, 8.96, 20.63], [2.7, 7.81, 31.33], [1.04, 8.28, 29.17], [7.68, 0.13, 28.09], [2.7, 7.8, 27.01], [1.04, 8.28, 24.89], [2.7, 7.8, 22.78], [7.72, 0.11, 21.73], [1.07, 8.31, 20.63]], "relaxed_positions_A": [[0.01, 0.0, 7.07], [-0.01, 3.11, 7.42], [2.7, 1.56, 8.2], [-1.35, 3.89, 9.7], [1.34, 3.9, 9.7], [0.0, 1.56, 9.7], [2.7, 1.56, 11.43], [0.0, 0.0, 11.9], [0.0, 3.12, 12.45], [4.09, 0.83, 14.11], [1.37, 0.73, 14.11], [2.65, 3.13, 14.12], [0.04, 3.05, 15.73], [2.7, 1.56, 16.32], [-5.4, 9.34, 17.26], [1.27, 2.2, 18.58], [3.97, 2.47, 18.57], [-2.55, 9.34, 18.57], [-2.69, 4.67, 7.07], [-2.71, 7.78, 7.42], [0.0, 6.23, 8.2], [-4.05, 8.56, 9.7], [-1.36, 8.57, 9.7], [-2.69, 6.24, 9.7], [0.0, 6.23, 11.43], [-2.7, 4.67, 11.9], [-2.7, 7.79, 12.45], [1.28, 5.45, 13.98], [-1.41, 5.54, 14.14], [0.04, 7.84, 14.16], [-2.65, 7.85, 15.73], [0.17, 6.15, 16.25], [-2.69, 4.67, 17.04], [-1.25, 6.94, 18.39], [1.42, 6.87, 18.57], [-0.06, 4.52, 18.41], [5.4, 0.0, 7.07], [5.39, 3.11, 7.42], [8.1, 1.56, 8.2], [4.05, 3.89, 9.7], [6.74, 3.9, 9.7], [5.4, 1.56, 9.7], [8.1, 1.56, 11.43], [5.4, 0.0, 11.9], [5.4, 3.12, 12.45], [9.48, 0.7, 14.18], [6.78, 0.83, 13.98], [8.21, 3.11, 14.12], [5.33, 3.12, 15.73], [7.94, 1.46, 16.25], [0.01, 9.34, 17.26], [6.65, 2.46, 18.42], [9.34, 2.28, 18.38], [7.94, 0.01, 18.56], [2.7, 4.67, 7.07], [2.69, 7.78, 7.42], [5.4, 6.23, 8.2], [1.35, 8.56, 9.7], [4.04, 8.57, 9.7], [2.7, 6.24, 9.7], [5.4, 6.23, 11.43], [2.7, 4.67, 11.9], [2.7, 7.79, 12.45], [6.7, 5.34, 14.15], [3.98, 5.47, 14.15], [5.46, 7.73, 13.97], [2.7, 7.78, 15.81], [5.37, 6.42, 16.25], [2.69, 4.68, 17.28], [4.13, 7.14, 18.57], [-3.89, 7.03, 18.41], [5.4, 4.79, 18.36], [-3.11, 6.37, 31.35], [6.02, 6.85, 29.18], [-3.53, 8.04, 28.11], [-3.11, 6.36, 27.03], [6.02, 6.84, 24.9], [-3.13, 6.35, 22.76], [-3.59, 8.04, 21.72], [5.95, 6.82, 20.66], [4.78, 5.65, 31.35], [3.12, 6.13, 29.18], [4.36, 7.32, 28.11], [4.78, 5.65, 27.03], [3.12, 6.13, 24.9], [4.79, 5.61, 22.76], [4.33, 7.3, 21.75], [3.08, 6.12, 20.68], [6.85, 3.5, 31.35], [5.19, 3.97, 29.18], [6.44, 5.17, 28.11], [6.85, 3.49, 27.03], [5.19, 3.97, 24.9], [6.87, 3.48, 22.76], [6.44, 5.14, 21.64], [5.18, 3.84, 20.63], [1.87, 4.93, 31.35], [0.21, 5.41, 29.18], [1.45, 6.61, 28.11], [1.87, 4.93, 27.03], [0.21, 5.41, 24.9], [1.88, 4.93, 22.79], [1.46, 6.64, 21.75], [0.23, 5.49, 20.65], [3.95, 2.78, 31.35], [2.29, 3.25, 29.18], [3.53, 4.45, 28.11], [3.95, 2.77, 27.03], [2.29, 3.25, 24.9], [3.95, 2.76, 22.79], [3.55, 4.44, 21.68], [2.3, 3.24, 20.67], [6.02, 0.62, 31.35], [4.36, 1.09, 29.18], [5.61, 2.29, 28.11], [6.02, 0.61, 27.03], [4.36, 1.09, 24.9], [6.02, 0.6, 22.79], [5.64, 2.24, 21.72], [4.35, 1.07, 20.67], [-1.03, 4.22, 31.35], [-2.69, 4.69, 29.18], [-1.45, 5.89, 28.11], [-1.04, 4.21, 27.03], [-2.69, 4.69, 24.9], [-1.04, 4.23, 22.76], [-1.48, 5.9, 21.65], [-2.69, 4.69, 20.6], [1.04, 2.06, 31.35], [-0.62, 2.53, 29.18], [0.62, 3.73, 28.11], [1.04, 2.05, 27.03], [-0.62, 2.53, 24.9], [1.04, 2.06, 22.79], [0.65, 3.79, 21.71], [-0.5, 2.58, 20.64], [-2.28, 9.25, 31.35], [1.46, 0.37, 29.18], [2.7, 1.57, 28.11], [-2.28, 9.24, 27.03], [1.46, 0.37, 24.9], [-2.29, 9.24, 22.79], [2.7, 1.57, 21.71], [1.46, 0.39, 20.67], [-0.2, 7.09, 31.35], [-1.86, 7.56, 29.18], [-0.62, 8.76, 28.11], [-0.21, 7.08, 27.03], [-1.86, 7.56, 24.9], [-0.24, 7.09, 22.77], [-0.63, 8.75, 21.69], [-1.96, 7.63, 20.64], [8.93, 1.34, 31.35], [7.27, 1.81, 29.18], [8.51, 3.01, 28.11], [8.93, 1.33, 27.03], [7.27, 1.81, 24.9], [8.95, 1.36, 22.77], [8.54, 3.03, 21.65], [7.33, 1.76, 20.66], [5.61, 8.53, 31.35], [3.95, 9.0, 29.18], [-0.21, 0.85, 28.11], [5.61, 8.52, 27.03], [3.95, 9.0, 24.9], [5.6, 8.53, 22.79], [-0.21, 0.87, 21.69], [3.97, 8.97, 20.68], [2.7, 7.81, 31.35], [1.04, 8.28, 29.18], [7.68, 0.13, 28.11], [2.7, 7.8, 27.03], [1.04, 8.28, 24.9], [2.7, 7.8, 22.82], [7.72, 0.11, 21.75], [1.06, 8.32, 20.68]], "largest_force_eV_per_A": 0.023}, "run_times": ["structure search with the learned potential PET-MAD and D3 (176 atoms): 407 s on 16 vCPUs (Intel Xeon).", "r²SCAN+rVV10 relaxation of a slab in our DFT code, 7 runs (72 to 176 atoms): 61 to 1,000 s each on 16 vCPUs (AMD EPYC, Intel Xeon).", "r²SCAN+rVV10 single point of a slab in our DFT code, 3 runs (176 atoms): 311 to 428 s each on 60 vCPUs (Intel Xeon).", "r²SCAN+rVV10 single point of a slab in our DFT code, 4 runs (72 to 104 atoms): 98 to 167 s each on 16 vCPUs (Intel Xeon)."]}